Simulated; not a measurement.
{"formula": "Ba2SrCaS4", "space_group": "P2/m", "property": "lattice thermal conductivity", "of": {"temperature_K": 600}, "method": {"name": "the phonons' Boltzmann equation with three-phonon, four-phonon and isotope scattering, and wave-like tunnelling between branches, on forces from r²SCAN+rVV10", "program": "The DFT code, phono3py 4.13 and FourPhonon 1.3, with our own scripts for the force constants", "known_error": "In our test of r²SCAN near 300 K on 7 crystals with such strongly damped phonons, it was typically a factor of 1.4 from the measured value, and mostly too low."}, "notes": ["Ba and Sr are ordered here on sites with like surroundings, over which a real sample may mix them at random. The conductivity is the ordered model's. Scattering by disorder is left out, so the disordered alloy's may be several times lower, above all where it mixes unlike masses.", "The conductivity is a mean over directions, for the perfect lattice as it is at 0 K, whether or not that survives to this temperature.", "The force constants were fitted to the forces in 178 randomly displaced supercells, with Born charges found by perturbation theory with r²SCAN.", "The strongest bonds set the cubic forces' share, which says little of a loosely held atom.", "The carriers' medians are weighted by the heat that each mode carries, and that of the free path needn't be the product of the other two. These medians follow whichever modes still carry the heat, so more scattering can raise them.", "Branches are counted from the lowest at each wavevector.", "The phonons' mesh has 1,377 wavevectors, and a listed mode's share of the heat is that of all its equivalent wavevectors together. The modes nearest Γ also stand for the longer waves that the mesh misses, so their shares, and those of the lowest frequencies, depend on the mesh.", "Tunnelling between branches is in the conductivity, and is left out of the shares of the heat and of the medians.", "An element's sites are numbered in the order in which the structure lists them.", "Wavevectors q are in the reciprocal axes of the conventional cell.", "The remaining notes are on the crystal's structure and ground state.", "The gap in r²SCAN+rVV10 is typically 20 to 30% too narrow, by our tests."], "caution": "Some of these results are doubtful; see the notes after them.", "values": {"conductivity_W_per_m_K": 2.3, "conductivity_by_axis_W_per_m_K": {"a": 2.2, "b": 2.5, "c": 2.2}, "principal_conductivities_W_per_m_K": [2.1, 2.2, 2.5], "isotopically_pure_conductivity_W_per_m_K": 2.3, "conductivity_in_100_nm_grains_W_per_m_K": 1.5, "conductivity_by_axis_within_one_100_nm_grain_W_per_m_K": {"a": 1.5, "b": 1.7, "c": 1.4}, "frequency_below_which_heat_is_carried_in_100_nm_grains_cm-1": {"50%": 54, "90%": 127}, "percent_of_heat_by_the_lowest_three_branches_in_100_nm_grains": 69, "lattice_thermal_diffusivity_mm2_per_s": 1.6, "isochoric_heat_capacity_MJ_per_m3_K": 1.42, "heat_carriers": {"median_free_path_nm": 34, "median_speed_km_per_s": 2.4, "median_lifetime_ps": 12, "percent_of_heat_capacity_that_carries_half_the_heat": 0.7}, "frequency_below_which_heat_is_carried_cm-1": {"50%": 40, "90%": 104}, "percent_of_heat_by_frequency_cm-1": {"0 to 20": 19, "20 to 40": 31, "40 to 60": 21, "60 to 80": 13, "80 to 100": 6, "100 to 120": 4, "120 to 140": 3, "over 140": 5}, "percent_of_heat_by_branch": {"1": 44, "2": 19, "3": 17, "4": 3, "5": 4, "6": 2, "7 to 24": 11}, "modes_that_carry_the_most_heat": [{"branch": 1, "at": "q = (0, 1/17, 0)", "equivalent_wavevectors": 2, "frequency_cm-1": 11, "speed_km_per_s": 2.4, "lifetime_ps": 400, "percent_of_heat": 4.8}, {"branch": 1, "at": "q = (0, 1/17, 1/9)", "equivalent_wavevectors": 4, "frequency_cm-1": 17, "speed_km_per_s": 2.4, "lifetime_ps": 160, "percent_of_heat": 3.6}, {"branch": 2, "at": "q = (1/9, 0, −1/9)", "equivalent_wavevectors": 2, "frequency_cm-1": 15, "speed_km_per_s": 2.4, "lifetime_ps": 230, "percent_of_heat": 3.1}, {"branch": 1, "at": "q = (1/9, 1/17, 0)", "equivalent_wavevectors": 4, "frequency_cm-1": 17, "speed_km_per_s": 2.4, "lifetime_ps": 130, "percent_of_heat": 2.8}, {"branch": 1, "at": "q = (1/9, 0, −1/9)", "equivalent_wavevectors": 2, "frequency_cm-1": 15, "speed_km_per_s": 2.4, "lifetime_ps": 210, "percent_of_heat": 2.8}, {"branch": 3, "at": "q = (0, 0, 1/9)", "equivalent_wavevectors": 2, "frequency_cm-1": 25, "speed_km_per_s": 4.7, "lifetime_ps": 52, "percent_of_heat": 2.6}, {"branch": 3, "at": "q = (1/9, 0, 0)", "equivalent_wavevectors": 2, "frequency_cm-1": 24, "speed_km_per_s": 4.5, "lifetime_ps": 43, "percent_of_heat": 2.1}, {"branch": 1, "at": "q = (1/9, 1/17, 1/9)", "equivalent_wavevectors": 4, "frequency_cm-1": 23, "speed_km_per_s": 2.3, "lifetime_ps": 93, "percent_of_heat": 1.6}], "heat_capacity_weighted_anharmonic_linewidth_percent_of_frequency": 4.6, "that_linewidth_without_four_phonon_scattering_percent": 2.7, "cubic_forces_at_classical_thermal_displacements_percent_of_harmonic": 25, "four_phonon_percent_of_heat_carrying_phonons_scattering": 11, "tunnelling_percent_of_conductivity": 7}, "structure": {"cell": {"a": 7.484, "b": 4.322, "c": 7.523, "beta": 109.35}, "sites": [["Ba", "1a", 0, 0, 0], ["Ba", "1e", 0.5, 0.5, 0], ["Sr", "1f", 0, 0.5, 0.5], ["Ca", "1g", 0.5, 0, 0.5], ["S", "2m", 0.2496, 0, 0.7309], ["S", "2n", 0.2631, 0.5, 0.2725]], "relaxed_in": "r²SCAN+rVV10", "starting_structure": "a calculated one from the Alexandria database"}, "ground_state": {"method": "r²SCAN+rVV10", "program": "dft", "energy_above_hull_meV_per_atom": 39, "magnetic_order": "none"}, "notes_on_the_results": {"notes": ["The direction of the lowest principal value lies 33° from the normal to a and b.", "The conductivity would be 13% higher without four-phonon scattering, and unchanged in the relaxation-time approximation.", "Our own correction for the longest sound waves, which phono3py's mesh samples poorly, gives 12% of the conductivity.", "The grains' walls are taken to scatter every phonon. The conductivity in grains includes 0.17 W/(m K) of tunnelling, which was calculated again with the walls' scattering added to the modes' widths. The values by axis within one grain include tunnelling.", "Tunnelling isn't calculated again for the mean values without four-phonon scattering and with one isotope of each element, but is held at 0.17 W/(m K).", "By the fitted force constants, the lowest optical mode at Γ is 70 cm⁻¹, with 79% of its kinetic energy on Ba (45% on Ba1 and 34% on Ba2) and 11% on S; and the lowest mode of the waves that double the cell, at q = (1/2, 0, 1/2), is 53 cm⁻¹, with 57% of its kinetic energy on Ba (57% on Ba2), 26% on Sr and 17% on S (17% on S1). A mode can be low because its atoms are heavy, so these shares needn't show which atom is held most loosely.", "At 600 K its phonons are strongly damped. Heat then also shifts their frequencies, which is left out, and can change the value by a third or more.", "A separate calculation of its harmonic spectrum, by frozen waves, found no imaginary mode at its own wavevectors."]}, "run_times": {"this_property": ["Drawing of randomly displaced supercells: 2 s on 4 vCPUs (AMD EPYC).", "r²SCAN+rVV10 single point, 156 runs: from 6 s (24 atoms, 12 k-points) to 14 s (32 atoms, 16 k-points) on 16 vCPUs (AMD EPYC), summing to 25 min.", "r²SCAN+rVV10 single point, 26 runs (24 atoms): from 13 s to 18 s (both of those: 2×2×2 k-mesh) on 4 vCPUs (AMD EPYC), summing to 6.7 min.", "r²SCAN DFPT permittivity and Born charges with their ground state (8 atoms, 60 k-points, further k-points of its own for the field's response): 20 s on 16 vCPUs (AMD EPYC).", "phono3py and FourPhonon, phonon Boltzmann transport with three-phonon scattering and randomly sampled four-phonon processes, after a fit of force constants to given forces (8 atoms, 1,377 three-phonon q-points): 5.5 min on 16 vCPUs (AMD EPYC).", "Together these used 8.6 vCPU-hours."]}}